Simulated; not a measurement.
{"formula": "Ag5Au6Ga", "space_group": "Immm", "property": "electric field gradients and quadrupole couplings", "method": {"name": "r²SCAN", "program": "dft", "known_error": "These runs use's own PAW data, which differ from the ground state's."}, "notes": ["The gradients are for atoms at rest. Vzz is the tensor's principal value of largest size. A coupling is the size of eQVzz/h, for the isotope's tabulated quadrupole moment Q (Stone, IAEA, INDC(NDS)-0833, 2021). A site's number counts its element's sites in the structure's order.", "Spin–orbit coupling is left out, which can move the gradients at and beside Au. In our tests it moved some heavy elements' by next to nothing, and Bi's in Bi₂Se₃ by over half."], "caution": "Some of these results are doubtful; see the notes after them.", "values": {"sites": {"Ag1": {"Vzz_1e21_V_per_m2": 1.89, "asymmetry": 0.3}, "Ag2": {"Vzz_1e21_V_per_m2": -2.44, "asymmetry": 0.38}, "Ag3": {"Vzz_1e21_V_per_m2": -1.07, "asymmetry": 0.7}, "Au1": {"Vzz_1e21_V_per_m2": 8.22, "asymmetry": 0.69, "Vzz_axis": "along b", "isotope": "197Au", "quadrupole_coupling_size_MHz": 109, "highest_NQR_line_MHz": 58.5}, "Au2": {"Vzz_1e21_V_per_m2": 3.89, "asymmetry": 0.81, "Vzz_axis": "at 37° to its shortest bond (to Ga)", "isotope": "197Au", "quadrupole_coupling_size_MHz": 51.5, "highest_NQR_line_MHz": 28.4}, "Ga": {"Vzz_1e21_V_per_m2": -1.37, "asymmetry": 0.2, "isotope": "69Ga", "quadrupole_coupling_size_MHz": 5.67, "highest_NQR_line_MHz": 2.85}}}, "structure": {"cell": {"a": 4.21, "b": 7.866, "c": 12.511}, "sites": [["Ag", "2a", 0, 0, 0], ["Ag", "4i", 0, 0, 0.3196], ["Ag", "4j", 0.5, 0, 0.1588], ["Au", "4h", 0, 0.2285, 0.5], ["Au", "8l", 0, 0.2596, 0.1624], ["Ga", "2d", 0.5, 0, 0.5]], "relaxed_in": "r²SCAN", "starting_structure": "a calculated one from the Alexandria database"}, "ground_state": {"method": "r²SCAN", "program": "dft", "energy_above_hull_meV_per_atom": 24, "magnetic_order": "none"}, "notes_on_the_results": {"notes": ["At Au2, a coarser mesh of k-points changes the gradient by 10%.", "By Löwdin's projections in the DFT code, Au1's d orbitals hold 9.74 electrons, and dxy + dx²−y² − (dxz + dyz)/2 − dz² is 0.00, with z along the axis of Vzz; Au2's d orbitals hold 9.77 electrons, and dxy + dx²−y² − (dxz + dyz)/2 − dz² is +0.01, with z along the axis of Vzz. These counts move charge from anions to cations, so they compare only between sites with like neighbours, and to about 0.03 electron. A positive imbalance makes Vzz more positive, but uneven p orbitals, which aren't counted, often outweigh it.", "The gradient at Au1 and Au2 is less sure than the known error says. Those of linear gold(I) were 11 to 38% too small, and those of square-planar gold(III) up to 1.9 mm/s off, most of all where the measured one is near zero.", "At Ag1, Ag2, Ag3 and Ga, a coarser mesh of k-points may change the gradient by up to a quarter, or by 0.04 × 10²¹ V/m² where it is small.", "Where the asymmetry is near 1, Vzz's sign and axis say little."]}, "run_times": {"this_property": ["r²SCAN single point with electric field gradients (12 atoms, 1,125 k-points): 1.8 min on 4 vCPUs (Intel Xeon).", "r²SCAN single point with electric field gradients on a coarser k-mesh as a check (12 atoms, 432 k-points): 48 s on 4 vCPUs (Intel Xeon).", "r²SCAN single point (12 atoms, 480 k-points): 82 s on 16 vCPUs (Intel Xeon).", "Together these used 32 vCPU-minutes."]}}